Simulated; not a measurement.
{"material": "Ag(111) on SrMoO₃(110) (cubic perovskite structure)", "family": "metal films on metallic oxides", "design": {"metal": "Ag(111)", "substrate": "SrMoO3(110)"}, "interface": "Ag(111) on SrMoO₃(110) (cubic perovskite structure)", "metal_structure": "fcc", "model": "A clean film on a clean face, at 0 K. It is strained to a common cell with at least six of its atoms to a layer, and never to a smaller one or a multiple of that, even where the two lattices match, so it usually meets the face at many different sites. The work of adhesion is the work to part them, or twice the metal's surface energy if that is less. The contact angle follows from it by the Young–Dupré equation.", "method": "r²SCAN+rVV10 with PAW at 450 eV, in the DFT code. The learned potential PET-MAD searched for the face's reconstruction and the film's placing, and DFT relaxed the lowest that it found, with the ceramic's lower half held and the film's outer layers rigid. There is no dipole correction. Each material's crystal and surface energy, and an insulator's band edges, were calculated once beforehand, and aren't among this design's timed runs.", "check_against_measurements": {"summary": "No measurement of wetting was found for these crystals, so the values are unchecked. On insulating oxides and halides, the same method's changes were 0.73 J/m² off, against 0.84 for predicting none.", "properties": {}}, "warnings": ["This face is polar, so half of its outermost plane was moved to the slab's other side. A real one may be compensated otherwise."], "caution": "Some of these results are doubtful; see the notes after them.", "work_of_adhesion_J_per_m2": 1.06, "work_to_part_J_per_m2": 1.06, "work_to_part_before_sides_relax_J_per_m2": 1.25, "work_to_part_by_PET_MAD_J_per_m2": 0.56, "given_back_as_sides_relax_J_per_m2": {"film": 0.05, "ceramic": 0.13}, "contact_angle_degrees": 98, "metal_surface_energy_J_per_m2": 1.24, "ceramic_surface_energy_mean_of_both_faces_J_per_m2": 1.74, "first_layer_above_highest_ceramic_atom_angstrom": 2.16, "first_layer_to_nearest_ceramic_atom": {"Ag–O": {"least_angstrom": 2.36, "mean_angstrom": 2.89, "film_atoms": 16, "film_atoms_near_the_least": 5, "near_means_within_angstrom": 0.35}, "Ag–Mo": {"least_angstrom": 2.95, "mean_angstrom": 3.61, "film_atoms": 16, "film_atoms_near_the_least": 5, "near_means_within_angstrom": 0.35}, "Ag–Sr": {"least_angstrom": 3.21, "mean_angstrom": 3.59, "film_atoms": 16, "film_atoms_near_the_least": 8, "near_means_within_angstrom": 0.35}}, "in_the_top_angstrom_of_a_cell_of_the_bare_face": "1 O", "area_angstrom2": 110.9, "film_principal_strains": [-0.008, -0.0281], "angle_as_laid_between_film_shortest_in_plane_bond_and_face_shortest_repeat_degrees": 29.5, "k_mesh": [5, 2, 1], "crystals": ["SrMoO₃ is indexed in Pm-3m, with a = 3.961 Å, as DFT relaxed it. It started from the Materials Project's entry mp-18747, which PET-MAD relaxed first."], "structure_relaxed_by_PET_MAD": {"cell_angstrom": [[-5.602, 0.0, 0.0], [0.0, -19.805, 0.0], [0.0, 0.0, 28.064]], "elements": ["O", "O", "O", "O", "O", "Mo", "Mo", "Mo", "Mo", "Mo", "O", "O", "O", "O", "O", "Sr", "Sr", "Sr", "Sr", "Sr", "O", "O", "O", "O", "O", "O", "O", "O", "O", "O", "Mo", "Mo", "Mo", "Mo", "Mo", "O", "O", "O", "O", "O", "Sr", "Sr", "Sr", "Sr", "Sr", "O", "O", "O", "O", "O", "O", "O", "O", "O", "O", "Sr", "Sr", "Sr", "Sr", "Sr", "Mo", "Mo", "Mo", "Mo", "Mo", "O", "O", "O", "O", "O", "O", "O", "O", "O", "O", "Ag", "Ag", "Ag", "Ag", "Ag", "Ag", "Ag", "Ag", "Ag", "Ag", "Ag", "Ag", "Ag", "Ag", "Ag", "Ag", "Ag", "Ag", "Ag", "Ag", "Ag", "Ag", "Ag", "Ag", "Ag", "Ag", "Ag", "Ag", "Ag", "Ag", "Ag", "Ag", "Ag", "Ag", "Ag", "Ag", "Ag", "Ag", "Ag", "Ag", "Ag", "Ag", "Ag", "Ag", "Ag", "Ag", "Ag", "Ag", "Ag", "Ag", "Ag", "Ag", "Ag", "Ag", "Ag", "Ag", "Ag", "Ag", "Ag", "Ag", "Ag", "Ag", "Ag", "Ag"], "positions_angstrom": [[-3.975, -15.843, 5.5], [-3.975, -11.882, 5.5], [-3.975, -7.921, 5.5], [-3.975, -3.96, 5.5], [-3.975, -19.804, 5.5], [-5.446, -15.841, 6.559], [-5.446, -11.88, 6.559], [-5.446, -7.919, 6.559], [-5.446, -3.958, 6.559], [-5.446, -19.802, 6.559], [-0.023, -13.862, 6.553], [-0.023, -9.902, 6.553], [-0.023, -5.941, 6.553], [-0.023, -1.98, 6.553], [-0.023, -17.823, 6.553], [-2.717, -13.862, 6.534], [-2.717, -9.901, 6.534], [-2.717, -5.94, 6.534], [-2.717, -1.979, 6.534], [-2.717, -17.823, 6.534], [-4.439, -15.845, 8.249], [-4.439, -11.884, 8.249], [-4.439, -7.923, 8.249], [-4.439, -3.962, 8.249], [-4.439, -0.001, 8.249], [-1.554, -15.842, 7.737], [-1.554, -11.882, 7.737], [-1.554, -7.921, 7.737], [-1.554, -3.96, 7.737], [-1.554, -19.803, 7.737], [-2.801, -15.844, 9.346], [-2.801, -11.883, 9.346], [-2.801, -7.922, 9.346], [-2.801, -3.961, 9.346], [-2.801, 0.0, 9.346], [-2.801, -13.863, 9.346], [-2.801, -9.902, 9.346], [-2.801, -5.942, 9.346], [-2.801, -1.981, 9.346], [-2.801, -17.824, 9.346], [0.0, -13.863, 9.346], [0.0, -9.902, 9.346], [0.0, -5.942, 9.346], [0.0, -1.981, 9.346], [0.0, -17.824, 9.346], [-1.142, -15.841, 10.449], [-1.144, -11.89, 10.45], [-1.145, -7.933, 10.445], [-1.14, -3.964, 10.421], [-1.142, 0.002, 10.44], [-4.027, -15.835, 10.954], [-4.028, -11.882, 10.955], [-4.035, -7.914, 10.961], [-4.038, -3.953, 10.961], [-4.034, -19.803, 10.959], [-2.916, -13.86, 12.238], [-2.915, -9.896, 12.204], [-2.946, -5.926, 12.249], [-2.945, -1.971, 12.26], [-2.911, -17.823, 12.202], [-0.121, -15.844, 12.128], [-0.119, -11.877, 12.13], [-0.14, -7.914, 12.136], [-0.134, -3.953, 12.131], [-0.135, -19.798, 12.135], [-5.611, -13.86, 12.086], [-5.625, -9.901, 12.063], [-5.638, -5.94, 12.071], [-5.631, -1.972, 12.084], [-5.626, -17.818, 12.054], [-1.647, -15.842, 13.133], [-1.649, -11.877, 13.131], [-1.67, -7.925, 13.13], [-1.698, -3.953, 13.071], [-1.671, -19.784, 13.12], [-6.289, -11.516, 15.382], [-4.824, -28.834, 15.242], [-6.286, -16.489, 15.363], [-4.873, -14.002, 15.276], [-9.142, -11.529, 15.22], [-7.645, -28.843, 15.444], [-6.214, -21.444, 15.389], [-4.816, -18.987, 15.177], [-9.143, -16.47, 15.277], [-7.694, -14.0, 15.527], [-6.209, -26.374, 15.366], [-4.776, -23.9, 15.062], [-9.075, -21.442, 15.479], [-7.646, -18.972, 15.422], [-9.068, -26.375, 15.45], [-7.605, -23.906, 15.403], [-7.663, -12.366, 17.814], [-6.239, -29.715, 17.778], [-7.669, -17.33, 17.759], [-6.251, -14.866, 17.805], [-4.856, -12.39, 17.758], [-9.052, -29.721, 17.761], [-7.642, -22.286, 17.8], [-6.244, -19.809, 17.783], [-4.868, -17.349, 17.748], [-9.073, -14.874, 17.819], [-7.641, -27.227, 17.817], [-6.228, -24.761, 17.757], [-4.855, -22.306, 17.813], [-9.057, -19.797, 17.819], [-4.848, -27.252, 17.814], [-9.042, -24.744, 17.782], [-9.051, -13.235, 20.211], [-7.65, -10.76, 20.211], [-9.051, -18.186, 20.211], [-7.65, -15.711, 20.211], [-6.25, -13.235, 20.211], [-4.849, -10.76, 20.211], [-9.051, -23.138, 20.211], [-7.65, -20.662, 20.211], [-6.25, -18.186, 20.211], [-4.849, -15.711, 20.211], [-9.051, -28.089, 20.211], [-7.65, -25.613, 20.211], [-6.25, -23.138, 20.211], [-4.849, -20.662, 20.211], [-6.25, -28.089, 20.211], [-4.849, -25.613, 20.211], [-6.25, -11.585, 22.564], [-4.849, -28.914, 22.564], [-6.25, -16.536, 22.564], [-4.849, -14.06, 22.564], [-9.051, -11.585, 22.564], [-7.65, -28.914, 22.564], [-6.25, -21.487, 22.564], [-4.849, -19.012, 22.564], [-9.051, -16.536, 22.564], [-7.65, -14.06, 22.564], [-6.25, -26.438, 22.564], [-4.849, -23.963, 22.564], [-9.051, -21.487, 22.564], [-7.65, -19.012, 22.564], [-9.051, -26.438, 22.564], [-7.65, -23.963, 22.564]]}, "structure_relaxed_by_DFT": {"cell_angstrom": [[-5.602, 0.0, 0.0], [0.0, -19.805, 0.0], [0.0, 0.0, 28.064]], "elements": ["O", "O", "O", "O", "O", "Mo", "Mo", "Mo", "Mo", "Mo", "O", "O", "O", "O", "O", "Sr", "Sr", "Sr", "Sr", "Sr", "O", "O", "O", "O", "O", "O", "O", "O", "O", "O", "Mo", "Mo", "Mo", "Mo", "Mo", "O", "O", "O", "O", "O", "Sr", "Sr", "Sr", "Sr", "Sr", "O", "O", "O", "O", "O", "O", "O", "O", "O", "O", "Sr", "Sr", "Sr", "Sr", "Sr", "Mo", "Mo", "Mo", "Mo", "Mo", "O", "O", "O", "O", "O", "O", "O", "O", "O", "O", "Ag", "Ag", "Ag", "Ag", "Ag", "Ag", "Ag", "Ag", "Ag", "Ag", "Ag", "Ag", "Ag", "Ag", "Ag", "Ag", "Ag", "Ag", "Ag", "Ag", "Ag", "Ag", "Ag", "Ag", "Ag", "Ag", "Ag", "Ag", "Ag", "Ag", "Ag", "Ag", "Ag", "Ag", "Ag", "Ag", "Ag", "Ag", "Ag", "Ag", "Ag", "Ag", "Ag", "Ag", "Ag", "Ag", "Ag", "Ag", "Ag", "Ag", "Ag", "Ag", "Ag", "Ag", "Ag", "Ag", "Ag", "Ag", "Ag", "Ag", "Ag", "Ag", "Ag", "Ag"], "positions_angstrom": [[-3.975, -15.843, 5.5], [-3.975, -11.882, 5.5], [-3.975, -7.921, 5.5], [-3.975, -3.96, 5.5], [-3.975, -19.804, 5.5], [-5.446, -15.841, 6.559], [-5.446, -11.88, 6.559], [-5.446, -7.919, 6.559], [-5.446, -3.958, 6.559], [-5.446, -19.802, 6.559], [-0.023, -13.862, 6.553], [-0.023, -9.902, 6.553], [-0.023, -5.941, 6.553], [-0.023, -1.98, 6.553], [-0.023, -17.823, 6.553], [-2.717, -13.862, 6.534], [-2.717, -9.901, 6.534], [-2.717, -5.94, 6.534], [-2.717, -1.979, 6.534], [-2.717, -17.823, 6.534], [-4.439, -15.845, 8.249], [-4.439, -11.884, 8.249], [-4.439, -7.923, 8.249], [-4.439, -3.962, 8.249], [-4.439, -0.001, 8.249], [-1.554, -15.842, 7.737], [-1.554, -11.882, 7.737], [-1.554, -7.921, 7.737], [-1.554, -3.96, 7.737], [-1.554, -19.803, 7.737], [-2.801, -15.844, 9.346], [-2.801, -11.883, 9.346], [-2.801, -7.922, 9.346], [-2.801, -3.961, 9.346], [-2.801, 0.0, 9.346], [-2.801, -13.863, 9.346], [-2.801, -9.902, 9.346], [-2.801, -5.942, 9.346], [-2.801, -1.981, 9.346], [-2.801, -17.824, 9.346], [0.0, -13.863, 9.346], [0.0, -9.902, 9.346], [0.0, -5.942, 9.346], [0.0, -1.981, 9.346], [0.0, -17.824, 9.346], [-1.163, -15.836, 10.438], [-1.161, -11.887, 10.439], [-1.166, -7.924, 10.437], [-1.158, -3.959, 10.404], [-1.164, -0.002, 10.427], [-4.035, -15.831, 10.945], [-4.032, -11.894, 10.944], [-4.042, -7.922, 10.951], [-4.043, -3.959, 10.955], [-4.044, -19.811, 10.952], [-2.858, -13.863, 12.206], [-2.867, -9.904, 12.174], [-2.887, -5.946, 12.203], [-2.886, -1.978, 12.206], [-2.883, -17.825, 12.182], [-0.059, -15.842, 12.123], [-0.05, -11.883, 12.129], [-0.064, -7.926, 12.137], [-0.055, -3.962, 12.141], [-0.063, -19.802, 12.139], [-5.551, -13.862, 12.088], [-5.553, -9.909, 12.044], [-5.553, -5.943, 12.066], [-5.55, -1.98, 12.086], [-5.557, -17.819, 12.028], [-1.636, -15.861, 13.055], [-1.636, -11.873, 13.051], [-1.649, -7.929, 13.046], [-1.687, -3.964, 12.967], [-1.663, -19.794, 13.02], [-6.27, -11.521, 15.232], [-4.814, -28.807, 15.026], [-6.25, -16.483, 15.217], [-4.863, -14.01, 15.13], [-9.143, -11.531, 15.126], [-7.644, -28.846, 15.335], [-6.193, -21.443, 15.252], [-4.794, -19.002, 14.985], [-9.116, -16.463, 15.192], [-7.687, -14.001, 15.416], [-6.206, -26.371, 15.242], [-4.756, -23.892, 14.951], [-9.042, -21.426, 15.351], [-7.626, -18.96, 15.321], [-9.062, -26.38, 15.322], [-7.593, -23.904, 15.299], [-7.663, -12.354, 17.64], [-6.237, -29.713, 17.6], [-7.66, -17.322, 17.595], [-6.251, -14.866, 17.64], [-4.859, -12.4, 17.602], [-9.062, -29.722, 17.594], [-7.628, -22.277, 17.635], [-6.23, -19.813, 17.619], [-4.865, -17.362, 17.586], [-9.081, -14.877, 17.659], [-7.636, -27.221, 17.655], [-6.217, -24.766, 17.601], [-4.843, -22.315, 17.644], [-9.056, -19.8, 17.657], [-4.845, -27.264, 17.645], [-9.04, -24.75, 17.622], [-9.053, -13.237, 20.0], [-7.652, -10.762, 20.0], [-9.053, -18.188, 20.0], [-7.652, -15.713, 20.0], [-6.252, -13.237, 20.0], [-4.852, -10.762, 20.0], [-9.053, -23.14, 20.0], [-7.652, -20.664, 20.0], [-6.252, -18.188, 20.0], [-4.852, -15.713, 20.0], [-9.053, -28.091, 20.0], [-7.652, -25.615, 20.0], [-6.252, -23.14, 20.0], [-4.852, -20.664, 20.0], [-6.252, -28.091, 20.0], [-4.852, -25.615, 20.0], [-6.252, -11.587, 22.353], [-4.852, -28.916, 22.353], [-6.252, -16.538, 22.353], [-4.852, -14.062, 22.353], [-9.053, -11.587, 22.353], [-7.652, -28.916, 22.353], [-6.252, -21.489, 22.353], [-4.852, -19.014, 22.353], [-9.053, -16.538, 22.353], [-7.652, -14.062, 22.353], [-6.252, -26.44, 22.353], [-4.852, -23.965, 22.353], [-9.053, -21.489, 22.353], [-7.652, -19.014, 22.353], [-9.053, -26.44, 22.353], [-7.652, -23.965, 22.353]]}, "notes_on_the_results": {"known_limit": "There is no Hubbard U, and no spin unless the metal is a magnet, so the oxide's metal ions at the cut face may be poorly described. "}, "run_times": ["search of a film's placings with PET-MAD (139 atoms): 56 s on 16 vCPUs (Intel Xeon).", "r²SCAN+rVV10 relaxation of a slab, 5 runs (64 to 139 atoms): 50 to 772 s each on 16 vCPUs (AMD EPYC)."]}